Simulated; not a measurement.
{"formula": "Ga27As26N", "space_group": "P1", "property": "point defect", "of": {"defect": "interstitial As"}, "method": {"name": "r²SCAN supercell at one k-point, searched from several starting structures in PBEsol, corrected for its size, and set against HSE06's band edges", "program": "VASP 6.6.1, with our DFT code for the band edges and the permittivity, and pydefect 0.10.1 for the correction", "known_error": "This sort of defect wasn't checked systematically, but donors' levels deeper than 0.1 eV were 0.4 eV from measured ones on average, and anion vacancies' 0.6 eV; formation energies were 0.5 eV off for Schottky and Frenkel pairs, nearly all in halides, and a like calculation of neutral oxygen vacancies was 0.8 eV off."}, "notes": ["But for a few atoms, the crystal's cell is nearly 27 copies of a smaller one. The smaller cell's bands and phonon branches are folded into this one's zone, so a gap may be direct, or a state or mode lie at Γ, only by that folding.", "N₂ is taken as no richer than at 1000 K and 1 bar, and all else is at 0 K."], "caution": "Some of these results are doubtful; see the notes after them.", "values": {"host_band_gap_eV": 1.07, "stable_charges": [1, 0, -1], "transition_levels": [{"charges": "+1/0", "above_valence_band_eV": 0.08, "below_conduction_band_eV": 0.99}, {"charges": "0/-1", "above_valence_band_eV": 0.88, "below_conduction_band_eV": 0.19}], "formation_energy_with_fermi_level_at_valence_band_top_eV": {"+2": 2.92, "+1": 2.57, "0": 2.65, "-1": 3.53}, "formation_energy_with_fermi_level_in_mid_gap_eV": 2.65, "growth_for_these_energies": {"favours_the_defect": "most", "chemical_potentials_from_elements_at_0_K_eV": {"As": -0.63}, "in_equilibrium_with": ["the phases into which the crystal would decompose, in its place", "N₂ gas at 1000 K and 1 bar", "solid GaAs from the Materials Project", "solid GaN from the Materials Project"]}, "opposite_growth": {"chemical_potentials_from_elements_at_0_K_eV": {"As": -0.91}, "in_equilibrium_with": ["the phases into which the crystal would decompose, in its place", "elemental Ga", "solid GaAs from the Materials Project"], "adds_to_formation_energy_eV": 0.28}, "unpaired_electrons": {"+1": 0, "0": 1, "-1": 0}, "capture_of_a_carrier": {"charge_before": -1, "captures": "hole", "zero_phonon_line_eV": 0.88, "relaxation_energy_eV": 0.33, "mean_phonon_energy_meV": 28, "huang_rhys_factor": 11.9, "classical_barrier_to_nonradiative_capture_eV": 0.23, "emission_peak_if_radiative_eV": 0.55, "emission_width_at_300_K_eV": 0.32}}, "structure": {"cell": {"a": 6.882, "b": 13.181, "c": 14.335, "alpha": 67.9, "beta": 85.42, "gamma": 85.01}, "sites": [["Ga", "1a", 0, 0, 0], ["Ga", "1a", 0.0177, 0.1609, 0.4059], ["Ga", "1a", 0.0405, 0.0774, 0.6989], ["Ga", "1a", 0.1148, 0.2237, 0.1156], ["Ga", "1a", 0.1475, 0.2975, 0.8168], ["Ga", "1a", 0.1812, 0.3713, 0.5194], ["Ga", "1a", 0.2198, 0.4449, 0.2231], ["Ga", "1a", 0.2599, 0.5225, 0.9256], ["Ga", "1a", 0.2938, 0.5942, 0.6295], ["Ga", "1a", 0.3386, 0.6636, 0.334], ["Ga", "1a", 0.3704, 0.7435, 0.0373], ["Ga", "1a", 0.4067, 0.8224, 0.7366], ["Ga", "1a", 0.4372, 0.8952, 0.4421], ["Ga", "1a", 0.482, 0.9686, 0.1477], ["Ga", "1a", 0.5194, 0.041, 0.8449], ["Ga", "1a", 0.573, 0.1292, 0.5289], ["Ga", "1a", 0.605, 0.1901, 0.2831], ["Ga", "1a", 0.6293, 0.2587, 0.9705], ["Ga", "1a", 0.6667, 0.3339, 0.6692], ["Ga", "1a", 0.7044, 0.3786, 0.3759], ["Ga", "1a", 0.7416, 0.4822, 0.0754], ["Ga", "1a", 0.7755, 0.5571, 0.7779], ["Ga", "1a", 0.8087, 0.6281, 0.4793], ["Ga", "1a", 0.8485, 0.6998, 0.1887], ["Ga", "1a", 0.8888, 0.7797, 0.8882], ["Ga", "1a", 0.9213, 0.8525, 0.5898], ["Ga", "1a", 0.9612, 0.9253, 0.2972], ["As", "1a", 0.0252, 0.804, 0.0298], ["As", "1a", 0.0615, 0.8817, 0.7291], ["As", "1a", 0.0897, 0.9627, 0.4333], ["As", "1a", 0.1371, 0.0294, 0.1391], ["As", "1a", 0.1745, 0.1032, 0.8408], ["As", "1a", 0.2103, 0.1797, 0.5378], ["As", "1a", 0.2466, 0.2488, 0.259], ["As", "1a", 0.2868, 0.3262, 0.9562], ["As", "1a", 0.3226, 0.3991, 0.6586], ["As", "1a", 0.368, 0.4664, 0.363], ["As", "1a", 0.3983, 0.5482, 0.066], ["As", "1a", 0.4342, 0.6257, 0.7666], ["As", "1a", 0.4671, 0.6983, 0.4716], ["As", "1a", 0.5096, 0.7718, 0.1768], ["As", "1a", 0.5456, 0.8452, 0.8783], ["As", "1a", 0.5833, 0.927, 0.577], ["As", "1a", 0.6216, 0.9983, 0.2883], ["As", "1a", 0.6572, 0.0671, 0.9875], ["As", "1a", 0.6947, 0.1435, 0.6832], ["As", "1a", 0.7669, 0.2855, 0.1136], ["As", "1a", 0.8032, 0.3612, 0.8104], ["As", "1a", 0.836, 0.4308, 0.5079], ["As", "1a", 0.8742, 0.5021, 0.2193], ["As", "1a", 0.9155, 0.5848, 0.917], ["As", "1a", 0.9494, 0.6567, 0.6188], ["As", "1a", 0.9932, 0.7295, 0.3248], ["N", "1a", 0.7264, 0.2146, 0.3984]], "relaxed_in": "r²SCAN", "starting_structure": "a calculated one from the Open Quantum Materials Database"}, "ground_state": {"method": "r²SCAN", "program": "our DFT code", "energy_above_hull_meV_per_atom": 28, "magnetic_order": "none"}, "notes_on_the_results": {"notes": ["Charges from +3 to −3 were calculated, in a supercell of 108 atoms whose images lie 13.8 Å apart. There, at one mean-value k-point, away from Γ, VASP relaxed 33 defect structures with PBEsol, and then, with r²SCAN, the best at each charge that the defect held. A relaxation stops, often at its first step in the second functional, once it is predicted to gain under 4 meV more in the first or 8 meV in the second, and that gain is counted. One that runs out of steps may have up to 50 meV left. The size correction (after Kumagai and Oba) uses a static permittivity of 14.1.", "Aligned by the mean electrostatic potential, HSE06's valence-band top lies 0.16 eV below r²SCAN's, and its conduction-band bottom 0.25 eV above r²SCAN's, whose gap is 0.65 eV with the supercell's settings. Unless it is said below, a deep level stays put while those edges move, so its depth changes by that edge's shift.", "At a charge of −1, it has 1 N at 1.85 Å, and one N atom has moved 1.1 Å away from it. At a charge of 0, with one unpaired electron and 56% of the atoms' spin on one As, it has 1 N at 1.80 Å, and one N atom has moved 1.1 Å away from it. At a charge of +1, it has 1 N at 1.77 Å, and one N atom has moved 1.0 Å away from it.", "These energies put the crystal 28 meV per atom above its competing phases of other formulas, which is within the functional's error, so it is taken as level with them, which narrows the chemical potentials' range or fixes them. From its element at 0 K, whatever else that would form, it costs 0.63 eV less.", "At a charge of −1 the defect can capture a hole from the valence-band top, which frees 0.88 eV. The atoms then move, by 4.0 amu^½ Å in mass-weighted distance, and give 0.33 eV to phonons, so the emission peaks at 0.55 eV. Of that relaxation, 0.02 eV is the correction for the cell's size, mostly for the ions' polarisation beyond it. The motion and its forces are only those within the cell. By the forces that set off that motion, the phonons' mean energy is 28 meV, and so the Huang–Rhys factor is 12. That makes the band 0.22 eV wide at half its height in the cold, and 0.32 eV at 300 K. The two states' parabolas cross 0.23 eV up, which is the classical barrier to capture without light. Any error in HSE06's gap passes into these energies. Stiff modes rule the phonons' mean energy, so the Huang–Rhys factor is a lower bound. In our tests in GaN, this method's emission peaks were 0.15 to 0.9 eV too low.", "With the Fermi level at the valence-band top, the formation energy is 3.86 eV at a charge of +3 and 10.62 eV at −3. By these runs those charges are never stable, and in a larger cell the defect may not keep them.", "At a charge of +2, where it isn't stable, the last carriers may be the band's own, which only so small a cell holds near the defect. The level (+1/0) lies inside r²SCAN's own valence band, and would leave the gap if it moved with that edge to HSE06's. The level (0/−1) lies inside r²SCAN's own conduction band, and would leave the gap if it moved with that edge to HSE06's. The level (+1/0) lies so near the valence-band top that the charge +1 may not be stable. Each charge's spin was chosen at a k-point that splits degenerate levels, and in PBEsol unless another came close there, so a higher one may be the true one. Only its likeliest places were calculated, so a lower one may have been missed. Only the nearest neighbours are listed, so longer bonds may be left out.", "The remaining notes are on the crystal's structure and ground state.", "At its size, the gap in r²SCAN is typically 20 to 40% too narrow, by our tests, and can be under half the real one."]}, "run_times": {"this_property": ["Our DFT code, r²SCAN single point (54 atoms, 12 k-points): 3.2 min on 4 vCPUs (Intel Xeon Platinum 8375C).", "Our DFT code, HSE06 single point (54 atoms, 4 k-points): 11 min on 32 vCPUs (AMD EPYC).", "Our DFT code, r²SCAN single point with band energies (54 atoms, 20 k-points, bands at 4 k-points): 61 s on 16 vCPUs (AMD EPYC).", "Our DFT code, r²SCAN DFPT Γ-point phonons, permittivity and Born charges with their ground state (54 atoms, 36 k-points, further k-points of its own for the field's response): 2.4 h on 16 vCPUs (AMD EPYC).", "pydefect, finite-size charge corrections, 37 runs: 1 to 3 s each on 4 vCPUs, summing to 74 s.", "Its runs, timed or not, include those on the perfect crystal, and any on an element, but not those behind its hull of competing phases."]}}